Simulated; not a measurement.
{"formula": "Ca2Ag3ZnAl4", "space_group": "P-4m2", "property": "orbital make-up of the electronic states", "method": {"name": "r²SCAN, with Löwdin's projections of the states", "program": "our DFT code", "known_error": "In our tests on 61 crystals, our DFT code and VASP agreed within 0.05 eV on a centre and 1 point on a share nine times in ten, but another choice of orbitals often changes a share by 10 to 60% of itself, and typically moves a centre by 0.1 eV, or by 0.3 for an early metal's d and 0.7 for a metal's p."}, "notes": ["Our DFT code projects the states on free atoms' orbitals, made orthogonal by Löwdin's method, and our own script averages over energy, so counts and shares are approximate.", "A shell's centre is the mean energy of the middle 80% of its filled states, over all its element's atoms, and its marks are the means around their 10% and 90% points. Its count includes its share of the bonds, so a formally empty shell has one too.", "In our tests against measurement (in arXiv:1505.05245 and arXiv:2007.11150), r²SCAN put the d states of Zn and Cd 1.6 to 3.2 eV too high.", "Energies are from the Fermi level, and states are counted down to −12 eV, or −17 for Zn 3d and Al 3p. A shell may have gaps between its marks, so its centre is a mean and needn't be a level. Weight in a distant band can pull a mark far out, and the centre too.", "Densities of states are of both spins, and are converged to about 5%, except beside narrow peaks and in dips. Those at the Fermi level are averaged over about 0.1 eV, so beside a steep edge they take in its tail.", "The rest of the states lies in shells that aren't named, such as most elements' outer s, or in no orbital, as between the atoms. Most metals' empty p shells aren't projected on, so their neighbours' counts and shares take in part of that weight.", "The empty d shell of Ca is projected on for the shares, and not for the counts.", "The d shell of Ca is wide enough to take in part of the neighbours' states, so its weight at the Fermi level can be too high."], "structure": {"cell": {"a": 4.287, "c": 11.069}, "sites": [["Ca", "2g", 0, 0.5, 0.2467], ["Ag", "1a", 0, 0, 0], ["Ag", "2g", 0, 0.5, 0.6379], ["Zn", "1b", 0.5, 0.5, 0], ["Al", "1c", 0.5, 0.5, 0.5], ["Al", "1d", 0, 0, 0.5], ["Al", "2g", 0, 0.5, 0.869]], "relaxed_in": "r²SCAN", "starting_structure": "a calculated one from the Alexandria database"}, "values": {"filled_shells": {"Ag 4d": {"electrons_per_atom": 9.8, "centre_eV": -5.66, "lower_mark_eV": -6.3, "upper_mark_eV": -4.8}, "Zn 3d": {"electrons_per_atom": 9.9, "centre_eV": -7.51, "lower_mark_eV": -7.7, "upper_mark_eV": -7.1}, "Al 3p": {"electrons_per_atom": 2.7, "centre_eV": -2.55, "lower_mark_eV": -6.4, "upper_mark_eV": -0.4}}, "states_at_the_fermi_level_per_eV_per_atom": 0.4, "mean_states_per_eV_per_atom_in_ranges_from_the_fermi_level": {"−1.5 to 0 eV": 0.43, "−0.3 to 0 eV": 0.44, "0 to 0.3 eV": 0.42, "0 to 1.5 eV": 0.34}, "shares_at_the_fermi_level_percent": {"Al 3p": 56, "Ca 3d": 21, "Ag 4d": 5, "the rest": 18}, "states_at_the_fermi_level_per_eV_per_atom_of_its_element": {"Ca 3d": 0.43, "Ag 4d": 0.065, "Zn 3d": 0.014, "Al 3p": 0.57}}, "ground_state": {"method": "r²SCAN", "program": "our DFT code", "energy_above_hull_meV_per_atom": 56, "magnetic_order": "none"}, "notes_on_the_results": {"notes": ["Within 1.5 eV of the Fermi level the density of states, per eV and atom and averaged over about 0.1 eV, is highest (0.52) at −0.40 eV. It stays above half of that from −2.12 to +1.48 eV, which reaches beyond those 1.5 eV. Within 1.5 eV of the Fermi level it is lowest (0.26) at the upper end of that range."]}, "run_times": {"this_property": ["Our DFT code, r²SCAN single point with density of states, 2 runs (10 atoms, 256 k-points, 1,350-point k-mesh for the density of states): 20 to 26 s each on 16 vCPUs (AMD EPYC).", "Of these, the runs added for the analysis of the shells (methods run: r²SCAN) used 6.9 vCPU-minutes.", "Of these, the runs added for the analysis of the Fermi level (methods run: r²SCAN) used 5.3 vCPU-minutes.", "A calculation may also rest on runs that weren't added for it."]}}